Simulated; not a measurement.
{"material": "amorphous Bi₆₈Ti₃₂ oxide", "family": "optical oxide films and glasses", "design": {"base": "Bi", "second": "Ti", "second_percent": 32, "third": null, "third_percent": 0, "fourth": null, "fourth_percent": 0}, "nominal_atomic_percent": {"Bi": 25.56, "O": 62.41, "Ti": 12.03}, "method": "The learned potential PET-MAD-S 1.6 cooled 6 melts of about 100 atoms (starting temperature 3500 to 4100 K) at 77 to 90 K/ps, with its pressure corrected to DFT's, to 45% of their starting temperature, and then to 300 K in a few ps. r²SCAN+rVV10 then relaxed each glass's atoms and volume at 0 K. Springs kept the hot anions from pairing. So fast a quench leaves more disorder than a real glass has, and the composition may really crystallise or unmix. VASP then calculated the cells in r²SCAN+rVV10 at one k-point, without spin. A cell counts as relaxed if no force is over 0.15 eV/Å. A learned potential proposes how the ions follow a strain or a field, and directions in which it slides are pinned. That can leave one cell's modulus a fifth too high. The moduli are Voigt's averages, an upper bound. Neighbours are counted within 1.32 times the cation's usual distance to its three nearest anions, and their means are over the cations. The mean bond length averages each kind of bond's median. The formation energy is from the elements' crystals and molecules, whose runs had their own cutoff and k-meshes, with no correction. The electrons' responses are plain r²SCAN's. The spectrum is of independent electrons on a finer mesh, with the empty bands raised by HSE06's shift. Tauc's line is fitted where α is 30,000 to 200,000 per cm, and no gap is given where it ends well below the cells' lowest transitions. The index is at 633 nm, from ε∞ in a finite field, with that spectrum's dispersion.", "check_against_measurements": {"summary": "Against measurements on dense films and bulk glasses of oxides and oxynitrides, this method's mean error, and its root-mean-square error in a change, were: density 1% low and 5% (45 cases); Young's modulus 18% low and 21% (29 cases); index 1% high and 3% (34 cases); dielectric constant κ 3% low and 37% (76 cases); Tauc gap 13% low and 23% (31 cases, and 1 with no value). Over amorphous materials of all sorts, they were 1% high and 2% for 50 bond lengths, and 1% high and 13% for 53 coordination numbers. No formation energy or thermal conductivity was compared.", "properties": {"density": {"bar": "met", "least_change_taken_as_resolved": "12%"}, "Young's modulus": {"bar": "missed, with an error in a change of 21% (23% among films), against a bar of 11% and 64% for predicting no change", "least_change_taken_as_resolved": "26%"}, "refractive index": {"bar": "missed, with an error in a change of 4.1% among films, against a bar of 3.5% and 19% for predicting no change", "least_change_taken_as_resolved": "7%"}, "dielectric constant κ": {"bar": "missed, with an error in a change of 37% (45% among films), against a bar of 15% and 90% for predicting no change", "least_change_taken_as_resolved": "57%"}, "Tauc gap": {"bar": "missed, with an error in a change of 23%, against a bar of 9% and 39% for predicting no change", "least_change_taken_as_resolved": "26%"}, "mean bond length": {"bar": "missed, with an error in a change of 2.7% among films, against a bar of 2% and 22% for predicting no change", "least_change_taken_as_resolved": "4%"}, "mean coordination number": {"bar": "missed, with an error in a change of 13% (15% among films), against a bar of 10% and 69% for predicting no change", "least_change_taken_as_resolved": "17%"}}}, "density_g_per_cm3": {"mean": 7.485, "standard_error": 0.083, "cells": 6}, "youngs_modulus_gpa": {"mean": 63.109, "standard_error": 2.518, "cells": 6}, "mean_coordination": {"mean": 5.442, "standard_error": 0.038, "cells": 6}, "mean_bond_length_angstrom": {"mean": 2.192, "standard_error": 0.006, "cells": 6}, "formation_energy_ev_per_atom": {"mean": -2.037, "standard_error": 0.008, "cells": 6}, "reuss_lower_bound_on_youngs_modulus_gpa": 55.757, "neighbours": {"Bi": {"O": {"number": 5.558, "median_distance_angstrom": 2.314}}, "O": {"Bi": {"number": 2.283, "median_distance_angstrom": 2.314}, "Ti": {"number": 0.997, "median_distance_angstrom": 1.911}}, "Ti": {"O": {"number": 5.194, "median_distance_angstrom": 1.911}}}, "notes_on_the_results": {"remarks": ["Cell 2 gave no response to a field. The electrons didn't reach self-consistency.", "Cell 3 gave no response to a field. Its Born charges missed their sum rule by over 0.1 e an atom, as a stalled run's can, and it is left out.", "Cell 4 gave no response to a field. Its Born charges missed their sum rule by over 0.1 e an atom, as a stalled run's can, and it is left out.", "HSE06's highest filled and lowest empty levels at Γ, which may be a defect's, lie 3.57, 3.42, 3.39, 3.49 eV apart in the cells. It puts the six levels on each side of the gap 0.81 eV further apart, on average, than r²SCAN does."]}, "run_times": ["melt and quench on the learned potential PET-MAD-S 1.6 (with VASP's single points, to correct its pressure), 6 runs (96 to 101 atoms): 4,546 to 8,954 s each on 4 vCPUs (AMD EPYC, Intel Xeon).", "r²SCAN+rVV10 relaxation in VASP, 6 runs (96 to 101 atoms): 1,203 to 2,803 s each on 16 vCPUs (AMD EPYC, Intel Xeon).", "r²SCAN response to a field in VASP, 3 runs (96 to 101 atoms): 1,003 to 2,282 s each on 16 vCPUs (AMD EPYC, Intel Xeon).", "r²SCAN response to a field in VASP (again, by damped steps, as the Born charges had missed their sum rule), 2 runs (96 to 101 atoms): 2,536 to 2,795 s each on 16 vCPUs (AMD EPYC).", "r²SCAN+rVV10 force constants in VASP (101 atoms): 1,622 s on 16 vCPUs (Intel Xeon).", "r²SCAN+rVV10 elastic constants in VASP, 6 runs (96 to 101 atoms): 1,454 to 3,145 s each on 16 vCPUs (AMD EPYC).", "HSE06 levels in VASP, 4 runs (96 to 101 atoms): 270 to 385 s each on 16 vCPUs (AMD EPYC, Intel Xeon).", "r²SCAN optical spectrum in VASP, 4 runs (96 to 101 atoms): 720 to 1,417 s each on 16 vCPUs (AMD EPYC).", "r²SCAN response to a field in VASP, with no result: 6,125 s on 16 vCPUs (Intel Xeon).", "r²SCAN response to a field in VASP (again, by damped steps, as the Born charges had missed their sum rule), with no result: 1,749 s on 16 vCPUs (Intel Xeon)."]}